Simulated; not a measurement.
{"formula": "Sc2CoPtC", "space_group": "P4/mmm", "property": "optical response and colour of a metal", "method": {"name": "r²SCAN", "program": "dft", "known_error": "In our tests on 21 metals, its reflectance near 633 nm missed the measured one by 4 percentage points in the median, but by 19 to 28 in copper, TiN and AuAl₂, and in an earlier test by 38 in VN."}, "notes": ["The spectrum is that of independent particles, without local fields or spin–orbit coupling. The free electrons' damping isn't calculated, but taken as 0.1 eV. The transitions between bands are smeared by 0.1 eV, and their lifetimes, which would smooth peaks and dips, are left out.", "A reflectance is a flat surface's at normal incidence, and the colour is that of its mirror reflection in daylight. They and ε are means over polarisations. The film is free-standing and has that mean ε, and the sunlight is AM1.5G. The sphere is far smaller than the wavelength, and a value for a range is a mean over photon energy.", "These are the figures of the magnetic order that is given, and can change much with that order. The plasma energy and colour can be far off if the moments are false.", "The lowest plasmon is taken as the first energy at which ε₁ rises through zero with an ε₂ under 2, or under 5 if that zero is sharp. The strongest peak of energy loss can lie far higher. Over 8 eV ε₁ often grazes zero, so the plasmon can be many eV wide, and another zero could have counted. Its energy hasn't been tested against measurement.", "The remaining notes are on the crystal's structure and ground state.", "r²SCAN puts the magnetic metals Cr, Fe and Co too low in energy beside many of their compounds, so one that has been made can seem unstable, most of all where that element is among its competing phases.", "r²SCAN can give a metal moments that are too large, or that the real one lacks, and can choose the wrong order."], "caution": "The crystal's structure or ground state is in some doubt; see the notes after the results.", "structure": {"cell": {"a": 4.526, "c": 3.621}, "sites": [["Sc", "2e", 0, 0.5, 0.5], ["Co", "1a", 0, 0, 0], ["Pt", "1c", 0.5, 0.5, 0], ["C", "1b", 0, 0, 0.5]], "relaxed_in": "r²SCAN", "starting_structure": "a calculated one from the Alexandria database"}, "values": {"unscreened_plasma_energy_of_free_electrons_eV": 4.45, "least_unscreened_plasma_energy_over_polarisations_eV": 3.34, "polarisation_of_plasmon_and_onset": "along c", "lowest_plasmon_eV": 10.88, "interband_onset_eV": null, "reflectance_percent": {"450 nm": 43, "550 nm": 50, "633 nm": 52, "650 nm": 53}, "permittivity_at_633_nm": {"ε1": -1.2, "ε2": 16}, "interband_ε2": {"0.5 eV": 27, "0.75 eV": 18, "1 eV": 17, "1.25 eV": 23, "1.5 eV": 27, "2 eV": 16, "3 eV": 10, "5 eV": 8.7}, "plasmonic_quality_−ε1/ε2_at_633_nm": 0.07, "colour_CIELAB": {"L*": 76, "a*": -1, "b*": 7, "C*": 7}, "sunlight_absorbed_by_an_opaque_piece_percent": 45, "daylight_through_a_10_nm_film_percent": 29, "width_of_hyperbolic_range_eV": 0.0, "absorption_of_a_small_sphere_in_water_um2_per_um3": {"400 to 700 nm": 19, "700 to 1350 nm": 5.5}, "mean_interband_ε2_from_800_to_2500_nm": 22}, "ground_state": {"method": "r²SCAN", "program": "dft", "energy_above_hull_meV_per_atom": 51, "magnetic_order": "ferromagnetic", "kind_of_order_is_decided_in_this_method": false}, "notes_on_the_results": {"notes": ["The free electrons' plasma energy is 4.45 eV (3.3 across c and 6.1 along c). The plasmon is given for light polarised along c, where the crystal conducts best. That polarisation's ε₁ first rises through zero at 1.77 eV, but with an ε₂ of 13 that is too damped to count as a plasmon. The lowest zero that is sharp, or has little loss, is the plasmon at 10.88 eV.", "Up to 8 eV, the mean ε₂ of the transitions between bands has a local peak of 28 at 1.4 eV. For light polarised along c, the ε₂ of the transitions between bands is already over 1 at 0.3 eV, the lowest energy that is looked at, so no onset is given. A clear window, in which it stays under 1 just above the plasmon, is looked for only where the plasmon lies under 5 eV.", "At 633 nm, by axis, ε is −3.4 + 17i across c and 3.0 + 16i along c. Depending on the polarisation, it reflects 55% across c and 47% along c, a contrast of 8 points.", "The absorption of a small sphere of it in water has no strong, clear peak between 0.5 and 5 eV, but rises to 52 μm² per μm³ by 5 eV. The sphere's plasmon needs ε₁ near −3.5 and a small ε₂.", "From 4.25 eV to 5.24 eV, ε₁ is negative for one polarisation and positive for another, and that is the widest of several such stretches. But to count as hyperbolic it has to be larger in size than ε₂ in both, and no such range is 0.05 eV wide. Within that stretch it comes nearest at 5.04 eV, where ε is 0.95 + 8.5i across c and −3.0 + 9.3i along c.", "The remaining notes are on the crystal's structure and ground state.", "The magnetic order is undecided, since the lowest states are too close to rank with confidence."]}, "run_times": {"this_property": ["r²SCAN single point with independent-particle optics (5 atoms, 1,152 k-points, 576-point k-mesh for the optics, 77 bands, k·p interpolation between the k-points, spin-polarised): 95 s on 4 vCPUs (AMD EPYC)."]}}